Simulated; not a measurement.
{"formula": "La3InO6", "space_group": "Cmc2_1", "property": "point defect", "of": {"defect": "Zr on La's site", "site": ["La", "8b", 0.1958, 0.3934, 0.0432]}, "method": {"name": "r²SCAN supercell at one k-point, searched from several starting structures in PBEsol, corrected for its size, and set against HSE06's band edges", "program": "VASP 6.6.1, with our DFT code for the band edges and the permittivity, and pydefect 0.10.1 for the correction", "known_error": "Twenty donors' levels were 0.15 eV from measured ones on average, but the seven deeper than 0.1 eV were 0.4 off and the worst 1.4; formation energies were 0.5 eV off for Schottky and Frenkel pairs, nearly all in halides, and a like calculation of neutral oxygen vacancies was 0.8 eV off."}, "notes": ["Where Zr has a partly filled d or f shell, its levels are less sure, since r²SCAN misplaces such a shell.", "Each charge's spin was chosen at a k-point that splits degenerate levels, and in PBEsol unless another came close there, so a higher one may be the true one. Only the nearest neighbours are listed, so longer bonds may be left out. HSE06 often makes so wide a gap too narrow, by a few tenths of an eV or, in the widest, by over 2 eV, so levels may lie further from one edge or both than is given, and one just inside the true gap may be missed. The edges' error also passes into the formation energies of charged states, and of those with a shallow or localised carrier.", "The remaining notes are on the crystal's structure and ground state.", "The gap in r²SCAN is typically 20 to 30% too narrow, by our tests."], "caution": "Some of these results are doubtful; see the notes after them.", "structure": {"cell": {"a": 9.466, "b": 11.902, "c": 5.842}, "sites": [["La", "4a", 0, 0.1034, 0], ["La", "8b", 0.1958, 0.3934, 0.0432], ["In", "4a", 0, 0.314, 0.5678], ["O", "4a", 0, 0.2823, 0.2256], ["O", "4a", 0, 0.4681, 0.734], ["O", "8b", 0.1594, 0.0135, 0.2732], ["O", "8b", 0.1595, 0.2365, 0.7569]], "relaxed_in": "r²SCAN", "starting_structure": "a calculated one from the Alexandria database"}, "values": {"host_band_gap_eV": 4.28, "stable_charges": [1, -1], "further_charges_may_be_stable": true, "transition_levels": [{"charges": "+1/-1", "above_valence_band_eV": 3.56, "below_conduction_band_eV": 0.72}], "formation_energy_with_fermi_level_at_valence_band_top_eV": {"+1": -1.7, "-1": 5.41}, "formation_energy_with_fermi_level_in_mid_gap_eV": 0.44, "growth_for_these_energies": {"favours_the_defect": "most", "chemical_potentials_from_elements_at_0_K_eV": {"Zr": -5.32, "La": -4.42}, "in_equilibrium_with": ["the phases into which the crystal would decompose, in its place", "elemental In", "solid La₂O₃ from the Materials Project", "solid LaInO₃ from the Materials Project", "solid La₂Zr₂O₇ from the Materials Project"]}}, "ground_state": {"method": "r²SCAN", "program": "our DFT code", "energy_above_hull_meV_per_atom": 29, "magnetic_order": "none"}, "notes_on_the_results": {"notes": ["Charges from +1 to −1 were calculated, in a supercell of 60 atoms whose images lie 9.6 Å apart. There, at one mean-value k-point, away from Γ, VASP relaxed 13 defect structures with PBEsol, and then, with r²SCAN, the best at each charge that the defect held. A relaxation stops, often at its first step in the second functional, once it is predicted to gain under 4 meV more in the first or 8 meV in the second, and that gain is counted. One that runs out of steps may have up to 50 meV left. The size correction (after Kumagai and Oba) uses a static permittivity of 17.3 to 18.4 by axis. Of two sites it is on the one that is lowest at a charge of +1, by 0.03 eV in PBEsol. Its other charges were started only there, and on another site its levels may differ.", "Aligned by the mean electrostatic potential, HSE06's valence-band top lies 0.68 eV below r²SCAN's, and its conduction-band bottom 0.30 eV above r²SCAN's, whose gap is 3.30 eV with the supercell's settings. Unless it is said below, a deep level stays put while those edges move, so its depth changes by that edge's shift.", "The level (+1/−1) takes more than one electron at once, but there the charge 0 lies 0.02 eV higher with its electron self-trapped (and its self-interaction taken out), so near that a negative U isn't shown.", "At a charge of +1, it has 6 O at 2.06 to 2.34 Å, where La had 7 O at 2.37 to 2.74 Å (of which 1 O is now 3.20 Å away). At a charge of −1, it has 6 O at 2.07 to 2.30 Å, where La had 7 O at 2.37 to 2.74 Å (of which 1 O is now 3.35 Å away), and one O atom has moved 1.3 Å towards the defect's site.", "These energies put the crystal 29 meV per atom above its competing phases of other formulas, which is within the functional's error, so it is taken as level with them, which narrows the chemical potentials' range or fixes them.", "The following capture's numbers are only for information, and aren't settled, since one of its two states is never stable. At a charge of 0 the defect can capture a hole from the valence-band top, which frees 3.58 eV. The atoms then move, by 3.6 amu^½ Å in mass-weighted distance, and give 1.27 eV to phonons, so the emission peaks at 2.31 eV. Of that relaxation, 0.35 eV is the correction for the cell's size, mostly for the ions' polarisation beyond it. The motion and its forces are only those within the cell. By the forces that set off that motion, the phonons' mean energy is 46 meV, and so the Huang–Rhys factor is 27. That makes the band 0.57 eV wide at half its height in the cold, and 0.68 eV at 300 K. The two states' parabolas cross 1.0 eV up, which is the classical barrier to capture without light. Any error in HSE06's gap passes into these energies. This capture is at the level (+1/0), 3.58 eV above the valence-band top and 0.70 eV below the conduction-band bottom. That isn't among the levels above, since the state at a charge of 0 misses being stable by 0.02 eV where it comes nearest. In that state the electron traps itself. 36% of its orbital is on one In, with 27% in all on two O nearby. The In's 4 bonds to O, of 2.04 to 2.12 Å, lengthen by between 0.06 and 0.26 Å.", "With the Fermi level at the valence-band top, the formation energy is 1.88 eV at a charge of 0. By these runs that charge is never stable.", "O₂ is taken as no richer than at 1000 K and 1 bar, and all else is at 0 K. With the Fermi level less than 1.70 eV above the valence-band top its energy is below zero, so it would form until it had pushed the Fermi level back."]}, "run_times": {"this_property": ["Our DFT code, r²SCAN single point (20 atoms, 32 k-points): 20 s on 4 vCPUs (Intel Xeon Platinum 8488C).", "Our DFT code, HSE06 single point with band energies (20 atoms, 16 k-points, bands at 2 k-points): 47 s on 16 vCPUs (AMD EPYC 9R45).", "Our DFT code, r²SCAN single point with band energies (20 atoms, 54 k-points, bands at 4 k-points): 64 s on 4 vCPUs (AMD EPYC 7R43).", "Our DFT code, r²SCAN DFPT Γ-point phonons, permittivity and Born charges with their ground state (20 atoms, 32 k-points, further k-points of its own for the field's response): 1.7 min on 16 vCPUs (AMD EPYC).", "pydefect, finite-size charge corrections, 20 runs: 2 to 7 s each on 4 vCPUs, summing to 63 s.", "Its runs, timed or not, include those on the perfect crystal, and any on an element, but not those behind its hull of competing phases."]}}